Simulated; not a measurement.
{"formula": "La2CuGe6", "space_group": "Amm2", "property": "plasma frequency and Fermi velocity", "method": {"name": "r²SCAN", "program": "The DFT code and BoltzTraP2 26.3.1", "known_error": "In our tests on 28 metals, its plasma frequencies missed the measured ones by 13% in the median and were mostly too high, most of all in the magnets Fe and FeSn, at 1.7 and 2.6 times the measured."}, "notes": ["BoltzTraP2 interpolated the bands from 3293 irreducible k-points. The sums over the Fermi surface are at 300 K, without spin–orbit coupling. The plasma frequency is Drude's, unscreened. All electrons are taken to have one mean free path λ, which isn't calculated. Correlations that make electrons heavier are left out."], "values": {"plasma_frequency_eV": 3.6, "rms_fermi_velocity_1e5_m_per_s": 6.3, "resistivity_times_mean_free_path_1e-16_ohm_m2": 26.1, "lowest_plasma_frequency_eV": 2.24, "highest_plasma_frequency_eV": 4.25, "resistivity_times_mean_free_path_along_best_axis_1e-16_ohm_m2": 19.8, "resistivity_times_mean_free_path_along_worst_axis_1e-16_ohm_m2": 49.6}, "structure": {"cell": {"a": 4.238, "b": 4.113, "c": 22.183}, "sites": [["La", "2a", 0, 0, 0], ["La", "2a", 0, 0, 0.3303], ["Cu", "2b", 0.5, 0, 0.5568], ["Ge", "2a", 0, 0, 0.6127], ["Ge", "2a", 0, 0, 0.7233], ["Ge", "2b", 0.5, 0, 0.1134], ["Ge", "2b", 0.5, 0, 0.2243], ["Ge", "2b", 0.5, 0, 0.4483], ["Ge", "2b", 0.5, 0, 0.8818]], "relaxed_in": "r²SCAN", "starting_structure": "a calculated one from the Materials Project"}, "ground_state": {"method": "r²SCAN", "program": "dft", "energy_above_hull_meV_per_atom": 68, "magnetic_order": "none"}, "notes_on_the_results": {"notes": ["The plasma frequency is 4.25 eV along b, 3.98 along a and 2.24 along c, with a root mean square of 3.60.", "The resistivity times λ is 19.8 × 10⁻¹⁶ Ω m² along b, 22.6 along a and 49.6 along c, with a harmonic mean of 26.1."]}, "run_times": {"this_property": ["r²SCAN single point with band energies (9 atoms, 240 k-points, bands at 85 k-points): 51 s on 4 vCPUs (AMD EPYC).", "r²SCAN single point with band energies, 9 runs (9 atoms, 240 k-points): from 23 s (bands at 320 k-points) to 1.9 min (bands at 1,647 k-points) on 16 vCPUs (AMD EPYC), summing to 8.1 min.", "BoltzTraP2, band interpolation and Boltzmann transport, 4 runs (9 atoms): from 4 s (4 bands, 85 irreducible k-points) to 10 s (6 bands, 1,296 irreducible k-points) on 4 vCPUs, summing to 25 s.", "BoltzTraP2, band interpolation and Boltzmann transport (9 atoms, 6 bands, 3,293 irreducible k-points): 1.9 min on 32 vCPUs (Intel Xeon).", "Together these used 3.2 vCPU-hours."]}}